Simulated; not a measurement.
{"formula": "Nb2FePdSn2", "space_group": "I-42d", "property": "orbital make-up of the electronic states", "method": {"name": "r²SCAN, with Löwdin's projections of the states", "program": "our DFT code", "known_error": "In our tests on 61 crystals, our DFT code and VASP agreed within 0.05 eV on a centre and 1 point on a share nine times in ten, but another choice of orbitals often changes a share by 10 to 60% of itself, and typically moves a centre by 0.1 eV, or by 0.3 for an early metal's d and 0.7 for a metal's p."}, "notes": ["Our DFT code projects the states on free atoms' orbitals, made orthogonal by Löwdin's method, and our own script averages over energy, so counts and shares are approximate.", "A shell's centre is the mean energy of the middle 80% of its filled states, over all its element's atoms, and its marks are the means around their 10% and 90% points. Its count includes its share of the bonds, so a formally empty shell has one too.", "Energies are from the valence-band top, and states are counted down to −12 eV, or −17 for Nb 4d, Sn 5s and Sn 5p. A shell may have gaps between its marks, so its centre is a mean and needn't be a level. Weight in a distant band can pull a mark far out, and the centre too.", "The shares of the highest filled and the lowest empty state are means over any states that are degenerate with them. Those within 0.3 eV can differ, since a flatter band nearby can outweigh that state.", "The rest of the states lies in shells that aren't named, such as most elements' outer s, or in no orbital, as between the atoms. Most metals' empty p shells aren't projected on, so their neighbours' counts and shares take in part of that weight.", "These states are calculated without spin–orbit coupling, which would split Sn 5p.", "The remaining notes are on the crystal's structure and ground state.", "r²SCAN puts the magnetic metals Cr, Fe and Co too low in energy beside many of their compounds, so one that has been made can seem unstable, most of all where that element is among its competing phases.", "In an intermetallic compound, boride, carbide or silicide of a transition metal, the gap in r²SCAN can be too wide as well as too narrow."], "structure": {"cell": {"a": 6.101, "c": 12.091}, "sites": [["Nb", "8d", 0.2289, 0.25, 0.125], ["Fe", "4a", 0, 0, 0], ["Pd", "4b", 0, 0, 0.5], ["Sn", "8d", 0.7554, 0.25, 0.125]], "relaxed_in": "r²SCAN", "starting_structure": "a calculated one from the Open Quantum Materials Database"}, "values": {"filled_shells": {"Nb 4d": {"electrons_per_atom": 4.2, "centre_eV": -2.04, "lower_mark_eV": -5.2, "upper_mark_eV": -0.6}, "Fe 3d": {"electrons_per_atom": 7.0, "centre_eV": -1.38, "lower_mark_eV": -2.7, "upper_mark_eV": -0.4}, "Pd 4d": {"electrons_per_atom": 9.1, "centre_eV": -4.25, "lower_mark_eV": -5.2, "upper_mark_eV": -2.6}, "Sn 5s": {"electrons_per_atom": 1.3, "centre_eV": -7.9, "lower_mark_eV": -9.0, "upper_mark_eV": -3.9}, "Sn 5p": {"electrons_per_atom": 2.9, "centre_eV": -2.82, "lower_mark_eV": -5.0, "upper_mark_eV": -0.7}}, "shares_within_0.3_eV_of_the_valence_band_top_percent": {"Fe 3d": 52, "Nb 4d": 27, "Sn 5p": 13, "Pd 4d": 2, "Sn 5s": 1, "the rest": 6}, "shares_within_0.3_eV_of_the_conduction_band_bottom_percent": {"Nb 4d": 68, "Fe 3d": 11, "Pd 4d": 10, "Sn 5p": 9, "the rest": 2}, "shares_of_the_highest_filled_state_percent": {"Fe 3d": 64, "Nb 4d": 16, "Sn 5p": 10, "Sn 5s": 1, "Pd 4d": 1, "the rest": 8}, "shares_of_the_lowest_empty_state_percent": {"Nb 4d": 60, "Pd 4d": 16, "Fe 3d": 12, "Sn 5p": 10, "the rest": 1}}, "ground_state": {"method": "r²SCAN", "program": "our DFT code", "energy_above_hull_meV_per_atom": 48, "magnetic_order": "none"}, "run_times": {"this_property": ["Our DFT code, r²SCAN single point with density of states (12 atoms, 6×6×6 k-mesh, 10×10×10 k-mesh for the density of states): 34 s on 16 vCPUs (AMD EPYC)."]}}